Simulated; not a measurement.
{"formula": "BaCaCuSi3", "space_group": "Fmmm", "property": "plasma frequency and Fermi velocity", "method": {"name": "r²SCAN", "program": "The DFT code and BoltzTraP2 26.3.1", "known_error": "In our tests on 28 metals, its plasma frequencies missed the measured ones by 13% in the median and were mostly too high, most of all in the magnets Fe and FeSn, at 1.7 and 2.6 times the measured."}, "notes": ["BoltzTraP2 interpolated the bands from 365 irreducible k-points. The sums over the Fermi surface are at 300 K, without spin–orbit coupling. The plasma frequency is Drude's, unscreened. All electrons are taken to have one mean free path λ, which isn't calculated. Correlations that make electrons heavier are left out."], "values": {"plasma_frequency_eV": 1.71, "rms_fermi_velocity_1e5_m_per_s": 4.18, "resistivity_times_mean_free_path_1e-16_ohm_m2": 73.1, "lowest_plasma_frequency_eV": 1.35, "highest_plasma_frequency_eV": 1.94, "resistivity_times_mean_free_path_along_best_axis_1e-16_ohm_m2": 57.3, "resistivity_times_mean_free_path_along_worst_axis_1e-16_ohm_m2": 114}, "structure": {"cell": {"a": 8.248, "b": 9.486, "c": 14.075}, "sites": [["Ba", "8h", 0, 0.2472, 0], ["Ca", "8f", 0.25, 0.25, 0.25], ["Cu", "8i", 0, 0, 0.3323], ["Si", "8i", 0, 0, 0.171], ["Si", "16n", 0.2488, 0, 0.413]], "relaxed_in": "r²SCAN", "starting_structure": "a calculated one from the Open Quantum Materials Database"}, "ground_state": {"method": "r²SCAN", "program": "dft", "energy_above_hull_meV_per_atom": 28, "magnetic_order": "none"}, "notes_on_the_results": {"notes": ["The plasma frequency is 1.94 eV along c, 1.78 along a and 1.35 along b, with a root mean square of 1.71. On their own k-mesh, these sums have 0.15 states per eV and atom at the Fermi level.", "The resistivity times λ is 57.3 × 10⁻¹⁶ Ω m² along c, 67.4 along a and 114 along b, with a harmonic mean of 73.1."]}, "run_times": {"this_property": ["r²SCAN single point with band energies, 5 runs (12 atoms, 189 k-points): from 9 s (bands at 58 k-points) to 28 s (bands at 320 k-points) on 16 vCPUs (AMD EPYC), summing to 95 s.", "BoltzTraP2, band interpolation and Boltzmann transport, 3 runs (12 atoms, 5 bands): from 3 s (58 irreducible k-points) to 4 s (365 irreducible k-points) on 4 vCPUs (Intel Xeon), summing to 10 s.", "Together these used 26 vCPU-minutes."]}}